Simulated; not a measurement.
{"material": "amorphous Fe₇₆B₁₆Ta₈", "nominal_atomic_percent": {"B": 16.0, "Fe": 76.0, "Ta": 8.0}, "how_its_cells_were_made": "The learned potential PET-OMat-S 1.0 cooled 4 melts of about 100 atoms (starting temperature 3400 to 4200 K) at 95 to 120 K/ps, with its pressure corrected to DFT's, to 45% of their starting temperature, and then to 300 K in a few ps. VASP, in r²SCAN at one k-point, with collinear spin from a ferromagnetic start, then relaxed each glass's atoms and volume at 0 K. So fast a quench leaves more disorder than a real glass has, and the composition may really crystallise or unmix.", "cell": "Number 4 of 4. One cell's values scatter about the glass's.", "atoms_in_the_cell": {"B": 16, "Fe": 76, "Ta": 8}, "structure": {"method": "A learned potential's quench, relaxed in r²SCAN by VASP.", "cubic_cell_side_angstrom": 10.415, "positions_angstrom": {"B": [[1.47, 2.34, 6.76], [6.63, 1.48, 5.16], [8.7, 4.01, 7.35], [4.19, 5.82, 6.25], [10.03, 5.15, 4.26], [4.02, 3.31, 0.79], [0.65, 1.88, 9.94], [10.32, 2.13, 1.09], [1.39, 7.67, 1.32], [5.77, 5.21, 8.8], [7.65, 0.52, 1.77], [4.44, 0.1, 6.91], [2.09, 8.74, 6.74], [3.28, 3.46, 9.55], [8.29, 1.11, 7.71], [4.6, 8.68, 9.65]], "Fe": [[3.57, 2.06, 7.52], [2.53, 0.19, 6.01], [4.35, 1.25, 1.14], [2.33, 6.73, 7.01], [3.13, 7.8, 2.66], [6.18, 1.22, 7.28], [4.16, 5.22, 10.32], [2.04, 5.42, 9.15], [0.85, 7.94, 8.33], [8.26, 9.33, 0.52], [2.14, 4.44, 6.43], [1.25, 9.23, 2.47], [3.72, 2.66, 2.99], [4.72, 7.31, 0.88], [2.76, 1.33, 9.81], [2.36, 5.84, 1.6], [6.84, 7.18, 2.03], [9.06, 1.18, 10.11], [7.57, 9.28, 3.04], [9.72, 0.26, 2.11], [7.3, 10.05, 8.88], [8.33, 2.6, 1.74], [2.17, 2.29, 4.85], [7.88, 10.13, 6.1], [10.01, 4.69, 2.12], [6.97, 7.96, 5.07], [4.9, 0.31, 9.22], [7.89, 5.38, 8.59], [9.63, 8.88, 4.22], [2.97, 6.2, 4.53], [0.29, 6.48, 5.68], [5.93, 1.02, 3.01], [3.32, 9.55, 0.79], [1.21, 0.66, 8.12], [8.23, 5.31, 5.75], [1.61, 4.4, 3.75], [8.24, 1.06, 3.88], [9.19, 7.68, 9.47], [10.38, 3.83, 5.94], [7.34, 4.86, 2.71], [6.67, 1.32, 0.15], [0.41, 6.34, 0.16], [0.3, 2.37, 3.14], [0.19, 9.13, 6.33], [5.26, 8.48, 3.24], [9.65, 7.95, 1.79], [5.77, 5.92, 4.69], [1.84, 1.06, 1.77], [8.06, 2.5, 6.12], [8.62, 6.64, 3.71], [9.68, 3.86, 10.05], [3.11, 9.45, 8.33], [6.46, 4.98, 0.35], [2.64, 7.56, 10.04], [6.15, 6.43, 7.05], [8.52, 5.97, 0.75], [7.57, 2.84, 8.82], [0.98, 0.24, 4.08], [0.74, 6.73, 3.21], [5.85, 9.53, 0.98], [4.58, 1.73, 5.24], [5.8, 8.93, 7.51], [6.29, 3.28, 4.09], [8.87, 3.5, 4.05], [1.81, 8.41, 4.69], [10.26, 5.46, 7.93], [9.54, 9.96, 8.23], [3.95, 4.6, 7.9], [5.27, 2.95, 9.36], [9.88, 2.42, 8.03], [1.53, 3.26, 8.56], [4.01, 4.04, 5.01], [4.3, 6.96, 8.38], [5.69, 10.07, 5.1], [3.5, 10.34, 3.53], [5.92, 3.07, 1.59]], "Ta": [[10.1, 1.15, 5.85], [1.74, 3.57, 0.88], [4.61, 5.16, 2.53], [0.71, 9.63, 10.36], [6.04, 3.85, 6.76], [6.65, 7.43, 9.62], [8.53, 7.67, 7.07], [4.21, 8.15, 5.8]]}}, "density": {"method": "The volume that VASP's r²SCAN gave after the learned potential's quench.", "known_error": "Against 31 measured amorphous metals it was 3% high on average, and its root-mean-square error in a change was 9%.", "g_per_cm3": 8.62}}